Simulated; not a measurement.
{"formula": "KAsO2", "space_group": "Pbcm", "property": "lattice thermal conductivity", "of": {"temperature_K": 600}, "method": {"name": "the phonons' Boltzmann equation with three-phonon, four-phonon and isotope scattering, and wave-like tunnelling between branches, on forces from r²SCAN", "program": "The DFT code, phono3py 4.13 and FourPhonon 1.3, with our own scripts for the force constants", "known_error": "In our tests near 300 K, some in PBEsol, crystals that were too anharmonic for this method or had imaginary modes came out at 0.3 to 4 times the measured value."}, "notes": ["An element's sites are numbered in the order in which the structure lists them.", "Wavevectors q are in the reciprocal axes of the conventional cell.", "The remaining notes are on the crystal's structure and ground state.", "The gap in r²SCAN is typically 20 to 30% too narrow, by our tests."], "caution": "Some of these results are doubtful; see the notes after them.", "structure": {"cell": {"a": 7.189, "b": 7.434, "c": 5.393}, "sites": [["K", "4d", 0.1351, 0.0947, 0.25], ["As", "4d", 0.3535, 0.6245, 0.25], ["O", "4c", 0.765, 0.25, 0], ["O", "4d", 0.2133, 0.4423, 0.25]], "relaxed_in": "r²SCAN", "starting_structure": "a measured one from the Crystallography Open Database"}, "values": {"conductivity_W_per_m_K": null}, "ground_state": {"method": "r²SCAN", "program": "dft", "energy_above_hull_meV_per_atom": 0, "magnetic_order": "none"}, "notes_on_the_results": {"notes": ["The conductivity isn't settled, since at 600 K the calculated widths of its phonons are on average 11.7% of their frequencies, and we trust this perturbation theory only up to 8%. Without four-phonon scattering, whose calculated rates are unsure once they are so high, the mean width would be 6.2%. The fitted force constants give no imaginary phonon.", "The solution itself came to 1.31 W/(m K), as a mean over directions. That and the figures below may be far off, and count as no values. In our tests, crystals that were too anharmonic mostly came out at 0.4 to 0.9 times their measured conductivities, but CuI at 4 times. The force constants were fitted to the forces in 86 randomly displaced supercells, with Born charges found by perturbation theory with r²SCAN.", "By direction, the solution came to 0.46 W/(m K) along a, 0.93 along b and 2.53 along c.", "The heat capacity is 2.16 MJ/(m³ K). In displacements as large as classical thermal motion's, the cubic forces are 26% of the harmonic ones. The strongest bonds set that figure, which says little of a loosely held atom. Over all the modes, most of which carry little heat, the phonons' widths are on average 11.7% of their frequencies, and would be 6.2% without four-phonon scattering. Four-phonon collisions make 34% of the scattering of those that carry the heat.", "Half of the heat is carried by phonons below 58 cm⁻¹, and nine tenths below 526, in a spectrum that reaches 858 and whose widest gap runs from 356 to 464. Half is carried by free paths of over 3.4 nm, in modes that hold 2.4% of the heat capacity. Half is carried by phonons that are faster than 2.4 km/s, and half by those that live longer than 1.6 ps. These medians follow whichever modes still carry the heat, so more scattering can raise them. Those figures are of the mean over directions. In the worst one, half of the heat is carried by modes that hold 0.12% of the heat capacity, and the carriers' velocities have a median component that way of 1.5 km/s, and their lifetimes a median of 5.2 ps. In the best, those are 2.8%, 2.6 km/s and 1.2 ps.", "By frequency, in steps of 100 cm⁻¹ from zero, the shares of the heat are 69, 12, 4, 2, 1, 6 and 5%. By branch, counted from the lowest at each wavevector, the first 6 carry 18, 17, 15, 8, 5 and 3%, and the other 42 together 34%.", "These are the 8 modes with the largest shares of the heat on this mesh of 441 wavevectors, each with its number of equivalent wavevectors, its frequency, speed and lifetime, and their joint share: branch 3 at q = (1/7, 1/7, 1/9), ×8, 47 cm⁻¹, 4.5 km/s, 3.5 ps, 2.9%; branch 2 at q = (1/7, 0, 0), ×2, 10 cm⁻¹, 1.5 km/s, 84 ps, 2.5%; branch 3 at q = (0, 1/7, 1/9), ×4, 46 cm⁻¹, 4.7 km/s, 4.2 ps, 2.0%; branch 1 at q = (0, 0, 1/9), ×2, 11 cm⁻¹, 1.6 km/s, 55 ps, 2.0%; branch 3 at q = (1/7, 0, 1/9), ×4, 39 cm⁻¹, 4.9 km/s, 3.5 ps, 1.9%; branch 4 at q = (2/7, 1/7, 1/9), ×8, 50 cm⁻¹, 4.0 km/s, 3.1 ps, 1.7%; branch 2 at q = (0, 0, 1/9), ×2, 20 cm⁻¹, 2.9 km/s, 14 ps, 1.6%; branch 2 at q = (1/7, 0, 1/9), ×4, 22 cm⁻¹, 2.7 km/s, 9.1 ps, 1.5%. The modes nearest Γ also stand for the longer waves that the mesh misses, so their shares, and those of the lowest frequencies, depend on the mesh. The four-phonon rates are sampled at random, so the lifetime and share of a mode that is scattered mostly that way can be far off.", "It would be 47% higher without four-phonon scattering, the same with one isotope of each element, and 2% lower by relaxation times, which treat every collision as resisting the flow. Tunnelling between modes gives 29% of it, or 0.37 W/(m K), which is left out of the shares of the heat above. Our own correction for the longest sound waves, which phono3py's mesh samples poorly, gives 7% of the conductivity. In grains of 100 nm, whose walls scatter every phonon, it is 1.22 W/(m K), or 93% as much. That includes 0.37 W/(m K) of tunnelling, which was calculated again with the walls' scattering added to the modes' widths. Of the heat in those grains, tunnelling aside, half is carried below 61 cm⁻¹ and nine tenths below 535, and the lowest three branches carry 45%. With tunnelling, the conductivity within such a grain is 0.39 W/(m K) along a, 0.87 along b and 2.38 along c. Tunnelling isn't calculated again for the mean values without four-phonon scattering and with one isotope of each element, but is held at 0.37 W/(m K).", "By the fitted force constants, the lowest optical mode at Γ is 42 cm⁻¹, moving the atoms mostly along b, with 54% of its kinetic energy on As, 26% on K and 20% on O (10% on O1); and the lowest mode of the waves that double the cell, at q = (1/2, 0, 0), is 21 cm⁻¹, moving the atoms mostly along b, with 54% of its kinetic energy on As, 26% on K and 20% on O (10% on O2). Under 40 cm⁻¹ the fit can be off by tens of cm⁻¹, and can hide a weak instability. A mode can be low because its atoms are heavy, so these shares needn't show which atom is held most loosely.", "At 600 K its phonons are strongly damped. Heat then also shifts their frequencies, which is left out, and can change the value by a third or more.", "A separate calculation of its harmonic spectrum, by frozen waves, found no imaginary mode at its own wavevectors."]}, "run_times": {"this_property": ["Drawing of randomly displaced supercells: 2 s on 4 vCPUs (AMD EPYC).", "r²SCAN single point, 40 runs: from 16 s (48 atoms, 4 k-points) to 42 s (80 atoms, 2 k-points) on 4 vCPUs (AMD EPYC), summing to 17 min.", "r²SCAN single point, 50 runs: from 9 s (64 atoms, 4 k-points) to 26 s (80 atoms, 6 k-points) on 16 vCPUs (AMD EPYC), summing to 12 min.", "r²SCAN DFPT permittivity and Born charges with their ground state (16 atoms, 54 k-points, further k-points of its own for the field's response): 13 s on 16 vCPUs (AMD EPYC).", "phono3py and FourPhonon, phonon Boltzmann transport with three-phonon scattering and randomly sampled four-phonon processes, after a fit of force constants to given forces (16 atoms, 441 three-phonon q-points): 2.2 min on 16 vCPUs (Intel Xeon).", "Together these used 4.9 vCPU-hours."]}}